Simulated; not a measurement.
{"formula": "SrBi", "space_group": "C2/m", "property": "optical response and colour of a metal", "method": {"name": "r²SCAN+rVV10", "program": "dft", "known_error": "In our tests on 21 metals, its reflectance near 633 nm missed the measured one by 4 percentage points in the median, but by 19 to 28 in copper, TiN and AuAl₂, and in an earlier test by 38 in VN."}, "notes": ["The spectrum is that of independent particles, without local fields or spin–orbit coupling. The free electrons' damping isn't calculated, but taken as 0.1 eV. The transitions between bands are smeared by 0.1 eV, and their lifetimes, which would smooth peaks and dips, are left out.", "A reflectance is a flat surface's at normal incidence, and the colour is that of its mirror reflection in daylight. They and ε are means over polarisations. The film is free-standing and has that mean ε, and the sunlight is AM1.5G. The sphere is far smaller than the wavelength, and a value for a range is a mean over photon energy.", "The lowest plasmon is taken as the first energy at which ε₁ rises through zero with an ε₂ under 2, or under 5 if that zero is sharp. The strongest peak of energy loss can lie far higher. Over 8 eV ε₁ often grazes zero, so the plasmon can be many eV wide, and another zero could have counted. Its energy hasn't been tested against measurement."], "values": {"unscreened_plasma_energy_of_free_electrons_eV": 2.07, "least_unscreened_plasma_energy_over_polarisations_eV": 1.18, "polarisation_of_plasmon_and_onset": "in the direction in which the crystal conducts best", "lowest_plasmon_eV": 10.82, "interband_onset_eV": null, "reflectance_percent": {"450 nm": 42, "550 nm": 40, "633 nm": 38, "650 nm": 38}, "permittivity_at_633_nm": {"ε1": 13, "ε2": 10}, "interband_ε2": {"0.5 eV": 4.9, "0.75 eV": 4.6, "1 eV": 5.9, "1.25 eV": 6.1, "1.5 eV": 5.5, "2 eV": 11, "3 eV": 11, "5 eV": 7.1}, "colour_CIELAB": {"L*": 69, "a*": -2, "b*": -3, "C*": 3}, "sunlight_absorbed_by_an_opaque_piece_percent": 64, "daylight_through_a_10_nm_film_percent": 32, "width_of_hyperbolic_range_eV": 0.09, "absorption_of_a_small_sphere_in_water_um2_per_um3": {"400 to 700 nm": 11, "700 to 1350 nm": 3.8}, "mean_interband_ε2_from_800_to_2500_nm": 5.4}, "structure": {"cell": {"a": 12.637, "b": 4.693, "c": 5.068, "beta": 103.38}, "sites": [["Sr", "4i", 0.125, 0, 0.268], ["Bi", "4i", 0.3967, 0, 0.2629]], "relaxed_in": "r²SCAN+rVV10", "starting_structure": "a calculated one from the Alexandria database"}, "ground_state": {"method": "r²SCAN+rVV10", "program": "dft", "energy_above_hull_meV_per_atom": 75, "magnetic_order": "none"}, "notes_on_the_results": {"notes": ["The free electrons' plasma energy is 2.07 eV (2.6 at 51° from c, 2.2 along b and 1.2 at 38° from a). The plasmon is given for light polarised in the direction in which the crystal conducts best. That polarisation's ε₁ first rises through zero at 0.64 eV, but with an ε₂ of 8.3 that is too damped to count as a plasmon. The lowest zero that is sharp, or has little loss, is the plasmon at 10.82 eV.", "Up to 8 eV, the mean ε₂ of the transitions between bands has a local peak of 14 at 2.5 eV. For light polarised in the direction in which the crystal conducts best, the ε₂ of the transitions between bands is already over 1 at 0.3 eV, the lowest energy that is looked at, so no onset is given. A clear window, in which it stays under 1 just above the plasmon, is looked for only where the plasmon lies under 5 eV.", "At 633 nm, by axis, ε is 9.0 + 5.1i along b, 12 + 11i at 3° from c and 17 + 14i nearly perpendicular to the bc plane. Depending on the polarisation, the reflectance runs from 29 to 45%, a contrast of 16 points.", "Between 0.5 and 5 eV, a small sphere of it in water absorbs with its most prominent peak at 0.63 eV, where its cross-section for each volume is 6.0 μm² per μm³ and ε is −2.3 + 6.5i for the polarisation that absorbs most. By 5 eV that cross-section has risen further, to 69. The sphere's plasmon needs ε₁ near −3.5 and a small ε₂.", "From 0.38 eV to 0.47 eV the crystal is hyperbolic: ε₁ is negative for one polarisation and positive for another, and in both larger in size than ε₂. The loss matters least at 0.40 eV, where ε is −22 + 17i at 51° from c and 6.5 + 4.5i at 38° from a. Its lower end is set by the positive ε₁, and just beyond it ε is 5.0 + 5.1i at 38° from a. Its upper end is set by the negative ε₁, and just beyond it ε is −10 + 10i along b.", "The remaining notes are on the crystal's structure and ground state.", "Another structure of this formula, one built by analogy with a form of SrAs, in space group P-62m, lies 68 meV per atom below the crystal."]}, "run_times": {"this_property": ["r²SCAN+rVV10 single point with independent-particle optics (4 atoms, 420 k-points, 210-point k-mesh for the optics, 76 bands, k·p interpolation between the k-points): 67 s on 4 vCPUs (Intel Xeon)."]}}